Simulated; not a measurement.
{"formula": "GeVF4", "space_group": "Pmn2_1", "property": "Bader charges", "method": {"name": "r²SCAN+U (U = 1 eV on V), with Bader's analysis of the density", "program": "our DFT code", "known_error": "In our tests on over 100 crystals, our DFT code's and VASP's mean charges of an element differed by 0.01 e in the median, and by about 0.3 e at most, in perchlorates, where our DFT code's match a calculation with all the electrons."}, "notes": ["A Bader charge is not an oxidation state: in a salt it's usually smaller, and in an alloy it also counts how the atoms share the space.", "Our own script averages the atoms' charges, and gives any maximum of the density on a bond between two like atoms of a non-metal or metalloid to those atoms.", "The remaining notes are on the crystal's structure and ground state.", "In our tests on five chlorides and bromides, the gap in r²SCAN with a U was up to 1.5 eV too narrow. We have tested no fluoride, whose gap may be several eV too narrow.", "r²SCAN+U can choose the wrong magnetic order, or give one to a crystal that really has none."], "caution": "The crystal's structure or ground state is in some doubt; see the notes after the results.", "structure": {"cell": {"a": 5.488, "b": 5.584, "c": 5.404}, "sites": [["Ge", "2a", 0, 0.0767, 0], ["V", "2a", 0, 0.5339, 0.429], ["F", "2a", 0, 0.2733, 0.6849], ["F", "2a", 0, 0.8921, 0.3324], ["F", "4b", 0.222, 0.3295, 0.1632]], "relaxed_in": "r²SCAN+U (U = 1 eV on V)", "starting_structure": "a calculated one from the Alexandria database"}, "values": {"mean_charges_e": {"Ge": 1.56, "V": 1.64, "F": -0.8}, "mean_basin_volumes_Å3": {"Ge": 16.6, "V": 11.3, "F": 13.7}}, "ground_state": {"method": "r²SCAN+U", "program": "our DFT code", "energy_above_hull_meV_per_atom": 236, "magnetic_order": "ferromagnetic", "kind_of_order_is_decided_in_this_method": false}, "notes_on_the_results": {"notes": ["The remaining notes are on the crystal's structure and ground state.", "The magnetic order is undecided, since the lowest states are too close to rank with confidence.", "The gap depends on the order: in r²SCAN+U and on the same k-points, another state, with opposed spins and no net moment, has a gap that is 0.13 eV wider."]}, "run_times": {"this_property": ["Our DFT code, r²SCAN+U single point with Bader charges (12 atoms, 256 k-points, spin-polarised): 97 s on 4 vCPUs (AMD EPYC)."]}}